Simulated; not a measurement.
{"formula": "Sb2S3", "space_group": "Pnma", "property": "the elastic constants, and the bulk, shear and Young's moduli, in a hybrid", "method": {"name": "small strains in a hybrid, starting from the crystal as relaxed in r²SCAN0", "program": "dft", "run_in": "r²SCAN0", "as_run": ["The DFT code strained the relaxed crystal in r²SCAN0. Its stresses are corrected for a coarse k-mesh by runs of r²SCAN."], "by_quantity": ["bulk modulus: r²SCAN0, Hill's mean"], "in_general": "The crystal is strained slightly along each independent direction, in the hybrid that relaxed it and its own magnetic order. Each cell's atoms are relaxed on a coarse k-mesh, and r²SCAN's change of stress on a fine one corrects for that, except in a magnetic or correlated insulator, or where a strain nearly closes r²SCAN's gap. The moduli are Hill's means at 0 K. The DFT code relaxes the crystal and each strained cell's atoms, and gives the stresses. Our own scripts combine them and fit the constants."}, "notes": ["The DFT code strained the relaxed crystal in r²SCAN0. Its stresses are corrected for a coarse k-mesh by runs of r²SCAN."], "caution": "Some of these results are doubtful; see the notes after them.", "values": {"bulk_modulus_in_GPa": 20, "shear_modulus_in_GPa": 13, "Young's_modulus_in_GPa": 32}, "structure": {"cell": {"a": 11.827, "b": 3.809, "c": 11.542}, "sites": [["Sb", "4c", 0.0372, 0.25, 0.1748], ["Sb", "4c", 0.3597, 0.25, 0.9653], ["S", "4c", 0.0484, 0.25, 0.617], ["S", "4c", 0.197, 0.25, 0.3132], ["S", "4c", 0.3751, 0.25, 0.5656]], "relaxed_in": "r²SCAN0", "starting_structure": "a measured one from the Crystallography Open Database"}, "notes_on_the_results": {"notes": ["Elastic constants in GPa (atoms relaxed under strains of about 1%, x along a and y in the plane of a and b): C₁₁ = 19.5, C₁₂ = 11.6, C₁₃ = 7.7, C₂₂ = 98.3, C₂₃ = 20.2, C₃₃ = 31.5, C₄₄ = 27.0, C₅₅ = 7.9, C₆₆ = 6.6.", "A polycrystal, by Hill's mean: bulk modulus 20.5 GPa, shear modulus 12.9 GPa, Young's modulus 32.0 GPa, Poisson's ratio 0.24. The crystal is so anisotropic that the mean is only a rough guide, since Reuss's and Voigt's bounds put the bulk modulus between 15.6 and 25.4 GPa and the shear modulus between 10.2 and 15.6 GPa.", "Held at the hybrid's lattice and not its own, and with its atoms relaxed, r²SCAN gives a bulk modulus of 20.6 GPa and a shear modulus of 12.9 GPa."]}, "run_times": {"this_calculation": ["r²SCAN relaxation in a fixed cell for the elastic constants, 7 runs (20 atoms, 40 k-points): from 61 s to 2.1 min (both of those: 7 steps) on 16 vCPUs (AMD EPYC), summing to 12 min.", "r²SCAN0 relaxation in a fixed cell for the elastic constants, 6 runs (20 atoms, 12 k-points): from 9.2 min (3 steps) to 21 min (7 steps) on 16 vCPUs, summing to 86 min.", "r²SCAN single point for the elastic constants, 12 runs (20 atoms): from 8 s (12 k-points) to 14 s (40 k-points) on 4 vCPUs (AMD EPYC), summing to 2.1 min.", "Together these used 26 vCPU-hours."]}}